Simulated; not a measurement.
{"formula": "Y2ZnSe4", "space_group": "Fd-3m", "property": "band gap", "method": {"name": "HSE06, without phonons or spin–orbit coupling, but for the values that name the coupling", "program": "dft", "known_error": "In our tests on 150 semiconductors to which it gave 1 to 4 eV, HSE06 missed the measured gap by 0.3 eV on average, and was up to about 1 eV too narrow in ionic ones."}, "notes": ["The change that spin–orbit coupling makes to the gap is from HSE06 made self-consistent with it.", "In our tests on 16 gaps under 4 eV, HSE06 with the coupling was 0.2 eV narrower than measured on average, and it can be 1 eV narrower in an ionic crystal.", "The remaining notes are on the crystal's structure and ground state.", "A real form can lie above another if it is made at high pressure or temperature. DFT can also misrank two forms, as r²SCAN puts rutile above anatase, and hcp Co above bcc."], "caution": "The crystal's structure or ground state is in some doubt; see the notes after the results.", "structure": {"origin_choice": 2, "cell": {"a": 11.412}, "sites": [["Y", "16c", 0, 0, 0], ["Zn", "8b", 0.375, 0.375, 0.375], ["Se", "32e", 0.2492, 0.2492, 0.2492]], "relaxed_in": "r²SCAN+rVV10", "starting_structure": "a calculated one from the Materials Project"}, "values": {"band_gap_eV": 1.06, "gap_type": "direct", "valence_top_at": "Γ", "conduction_bottom_at": "Γ", "least_direct_gap_eV": 1.06, "band_gap_with_spin_orbit_eV": 0.91, "least_direct_gap_with_spin_orbit_eV": 0.91}, "ground_state": {"method": "r²SCAN+rVV10", "program": "dft", "energy_above_hull_meV_per_atom": 47, "band_gap_eV": 0.62, "magnetic_order": "none"}, "notes_on_the_results": {"notes": ["The remaining notes are on the crystal's structure and ground state.", "Another structure of this formula, one built by analogy with a form of Y₂ZnS₄, in space group Pnma, lies 24 meV per atom below the crystal."]}, "run_times": {"this_property": ["HSE06 single point, 2 runs (14 atoms): 18 s (3×3×3 k-mesh) and 30 s (4×4×4 k-mesh) on 16 vCPUs.", "r²SCAN+SOC single point with band energies (14 atoms, 3×3×3 k-mesh, with a search for the band edges over many further k-points): 10 s on 16 vCPUs (AMD EPYC).", "HSE06+SOC single point (14 atoms, 3×3×3 k-mesh): 79 s on 32 vCPUs (AMD EPYC).", "r²SCAN single point, 2 runs (14 atoms): 7 s (3×3×3 k-mesh) and 12 s (5×5×5 k-mesh) on 4 vCPUs (AMD EPYC).", "r²SCAN single point with band energies, 2 runs (14 atoms, 4×4×4 k-mesh): 11 s (bands at 2 k-points) and 21 s (bands at 32 k-points) on 4 vCPUs (AMD EPYC).", "Together these used 61 vCPU-minutes."]}}